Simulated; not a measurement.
{"film": "amorphous In–Zn oxide (In:Zn = 2:1)", "defect": "one added H", "series": "Added H atoms in amorphous In–Zn oxide (In:Zn = 2:1), from site to site", "method": "Plane-wave PAW DFT in our DFT code, at the one k-point (¼, ¼, ¼) and at the film's own fixed lattice. r²SCAN found the structures, with the middle of a smooth cutoff at 330 eV in the searches and then at 540 eV. HSE06, DD-PBE0 and HISS are single points at those structures, at 510 eV. DD-PBE0 has 1/ε∞ = 0.246 of exact exchange, by the film's calculated ε∞, and HISS is a double range-separated hybrid. An even number of electrons was relaxed without spin, and then tested for a lower magnetic state in r²SCAN, but in the hybrids only at saddles with a narrow gap. \"HSE06, relaxed\" is no single point, but has each structure converged again in HSE06. At each charge DFT relaxed starting structures about the site, and for a full shell that stayed there a learned potential proposed more. The lowest form at the site was taken, which needn't be the lowest in the cell. Where hops were searched, it then settled, step by step, into any lower minimum that it reaches with its electrons kept, either over less than 0.2 eV or, if that minimum is no hop away, by a way no higher than its lowest hop. Values are for the settled form unless they say otherwise. H was searched throughout one sphere, of radius 3.5 Å about an O, so its forms lie at different places. At +1 it's a hydroxyl. At −1 it was searched as H⁻ on metal, and separately as a hydroxyl beside two electrons that metals trap within 4.2 Å of the H, and a level takes the lower of those in each method unless it says otherwise. That second search mostly began by drawing two metals together as the O between them made way. It had no learned potential, hops or settling, so how fast its form arises is unknown, and charge 0 wasn't started from it. A formation energy has the Fermi level at the conduction edge, counts O from ½O₂ and H from ½H₂ at rest, and has Kumagai and Oba's correction for a charge's images. A level (q/q′) is the Fermi level at which those charges tie. Levels are counted from the same method's conduction edge in the perfect cell, with its atoms at rest, so a negative one is in the gap and a positive one in the band. That edge is at Γ, from a 2×2×2 mesh. Electrons that spread over more than a quarter of the atoms are the band's, and give no value. Atoms' shares and charges, lengths and harmonic wavenumbers are r²SCAN's. A free energy adds the ideal gas and three modes for each atom that comes or goes, and no other change in the film's vibrations or edges. To see whether the glass itself had relaxed, each full shell's form was undone, with any missing O put back in the best of up to 25 holes. A form one hop away wasn't, and may include such a gain. It's the end of one of the lowest few hops, and others may end lower. In, Ga and Zn count as bonded to O within 2.65, 2.35 and 2.5 Å, and to H within 2.45, 2.2 and 2.25. A bond to O is broken or made if it passes that by 0.15 Å on both sides. Coordinates are in Å from the O, the vacant site, the H or the middle of two H.", "film's_making": "The film is modelled by 8 cubic, periodic and stoichiometric cells of 168 atoms, with no surface and no hydrogen of their own. A learned potential cooled each from a melt, at 30 K/ps from 1,900 to 700 K, at no pressure. Most compositions were cooled more slowly, but those like this one then tend to crystallise. r²SCAN relaxed the cells to zero pressure, though a cube keeps a shear stress of about 1 GPa, and aged them: it put a vacancy (neutral, and +2) or a proton at each O, or a hydride beside each metal atom, relaxed, undid that and relaxed again, and kept any form that was over 0.04 eV lower with no O–O or metal–metal bond. A wider search can still find lower ones. A sputtered or ALD film isn't made so, and its structure may differ.", "known_errors": "At 34 sites r²SCAN's search was repeated with twice the effort and another seed. Of their 60 forms, 49 kept their energy within 0.05 eV. Seven came out lower, by up to 0.4 eV (about 30% of r²SCAN's gap), and four higher, by up to 0.75. Forms in five compositions were relaxed again in cells eight times as large, in r²SCAN at the lower cutoff and with no new search. Some bare vacancies then gave their electrons to the band, and fell by 0.4 to 1.5 eV (30% of r²SCAN's gap or more), so the small cell can hold forms that a film wouldn't. They were all three neutral ones whose filled level lay within 0.3 eV of the conduction edge, three of 13 from there to 0.7, and seven of nine at +1 within 0.6, but none of 13 deeper forms. With electrons kept at the defect, 39 levels moved by 0.05 eV (root mean square; 4% of that gap), and 81 formation energies by 0.06, but 20 others, in which more than five atoms move over 0.5 Å, by 0.18 (15%). At the same structures, 16 r²SCAN levels differed in VASP by 0.04 eV, and 40 formation energies by 0.07 (root mean squares; 3 and 5% of the gap). From each method's conduction edge, 29 levels lay on average 0.57 eV higher in r²SCAN than in the RPA with G₀W₀'s edge, and 0.40 higher in HSE06 (19 and 14% of G₀W₀'s gap). DD-PBE0's and HISS's differed from the RPA's by 2 and 5% of it (root mean squares), though their gaps are 17% wider. Those tests were made before the hydroxyl was searched at −1. With about twice the starts its energy stayed within 0.05 eV at 17 of 24 sites, fell at six, by up to 0.3 eV (about 25% of r²SCAN's gap), and rose at one, by 0.4. A site then also starts from the whole cell's other minima, which lowered about one in eight, by a median of 0.3 eV and up to 1.2. Others may be missed by as much. In cells eight times as large, 20 forms with two electrons trapped beside one H were relaxed again too. Five of the nine whose filled level lay over r²SCAN's conduction edge or within 0.3 eV of it gave them to the band, but none of 11 deeper ones. With their electrons kept, their levels moved by 0.05 eV (root mean square; 3% of r²SCAN's gap). With the hydroxyl, 13 r²SCAN levels differed in VASP by 0.02 eV (2% of the gap), and 11 lay on average 0.57 eV over the RPA's, HSE06's 0.36 over, DD-PBE0's 0.04 under and HISS's 0.06 over (19, 12, 1 and 2% of G₀W₀'s gap). The correction for images puts its whole charge at the H, which by a model of two point charges lowers its level by about 0.02 eV.", "lab_check": "We found no measured thermodynamic level or formation energy of this defect in an amorphous film, so those and their trends with composition are unchecked. r²SCAN and HSE06 make H a shallow donor in crystalline ZnO, In₂O₃ and β-Ga₂O₃, as H or muonium is observed to be, while DD-PBE0 and HISS put its (+1/−1) level 0.3 eV under β-Ga₂O₃'s conduction edge. In dense amorphous InGaZnO₄ each method makes the lowest H⁺ stabler than the lowest H⁻ up to the conduction edge, in all eight cells, and in HSE06 no neutral atom was stable at any of 58 sites, as measured carriers and muons imply. A hydroxyl beside two trapped electrons, which was searched after that check, is stabler than the cell's lowest H⁺ at the edge in one of them in DD-PBE0 and HISS, and in none in r²SCAN or HSE06. With no bar set, H⁻'s filled level there (at the 50 or so sites where it stood out from the valence band) was on average 27% shallower in HSE06 than a measured state that grows with H but may be OH's, and 3 to 6% deeper in HISS and DD-PBE0. Five of hydrogen's harmonic wavenumbers in crystalline ZnO and In₂O₃ were 5.3% from measured ones in r²SCAN (root mean square, with the stretches' anharmonicity taken out), which just misses our bar of 5%. HSE06's gap of amorphous InGaZnO₄ is 21% under measured ones, and DD-PBE0's and HISS's are 8 to 9% over.", "cell": {"atoms": "In48 Zn24 O96", "side_Å": 13.08, "film's_density_g/cm³": 6.48}, "site": "cell 8, site 73, an O that was chosen at random, apart from its cell's others", "cell's_gap_eV": {"r²SCAN": 0.83, "HSE06": 1.89, "DD-PBE0": 2.54, "HISS": 2.77, "HSE06, relaxed": 1.99}, "calculated_static_permittivity_in_the_correction": 14.2, "charges": [{"charge": "+1", "starting_structures": "52, of which 12 went to another place or bonding", "hydrogen_is": "a hydroxyl", "hydrogen": [{"nearest_O_Å": 0.977, "next_O_Å": 1.97, "between_those_O_Å": 2.82, "nearest_O's_metals": "Zn at 2.14 Å (5 O), In at 2.17 Å (6 O), In at 2.27 Å (6 O)", "Bader_charge_e": 0.6}], "from_the_chosen_site_Å": 3.47, "film's_change": {"furthest_move": "O by 0.39 Å", "bonds_broken": "1 Zn–O"}, "atoms_within_3.5_Å_xyz": "H 0.00 0.00 0.00; O -0.86 -0.26 -0.40; O 1.85 0.54 -0.42; O -0.55 1.91 1.33; Zn 1.12 2.13 0.39; In -0.04 -1.55 -1.94; Zn -2.16 1.22 0.44; In -2.10 -1.78 0.74; O 1.69 -2.17 -0.83; Zn 2.95 -0.77 0.42; O -0.38 -2.31 2.03; O -0.88 -3.01 -0.42; In 1.94 1.06 -2.42; O -3.01 -0.13 1.68", "H's_wavenumbers_cm⁻¹": [3508, 937, 725], "formation_energy_eV": {"r²SCAN": -1.56, "HSE06": -1.4, "DD-PBE0": -1.12, "HISS": -1.05, "HSE06, relaxed": -1.36}, "of_which_the_images'_correction_in_r²SCAN_eV": 0.1, "to_add_for_a_free_energy_eV": {"for its H, against 0.05 bar of H₂": {"100 °C": 0.44}}}, {"charge": "0", "searched_without": "any start from the hydroxyl beside trapped electrons, which with one electron may be a form too, and the lowest", "starting_structures": "2, of which 1 gave electrons to the conduction band", "hydrogen_is": "H on metal", "hydrogen": [{"nearest_O_Å": 2.272, "its_metals": "Zn at 1.85 Å (4 O), Zn at 1.89 Å (5 O)", "Bader_charge_e": -0.19}], "from_the_chosen_site_Å": 2.59, "film's_change": {"furthest_move": "Zn by 0.13 Å"}, "formation_energy_eV": {"r²SCAN": 2.05, "HSE06": 2.36, "DD-PBE0": 2.36, "HISS": 2.53}}, {"charge": "−1", "searched_as": "H⁻ on metal", "starting_structures": "45, of which 10 went to another place or bonding and 11 gave electrons to the conduction band", "hydrogen_is": "H on metal", "hydrogen": [{"nearest_O_Å": 2.469, "its_metals": "Zn at 1.97 Å (5 O), In at 1.98 Å (5 O), Zn at 2.03 Å (4 O)", "Bader_charge_e": -0.49}], "from_the_chosen_site_Å": 2.44, "film's_change": {"furthest_move": "In by 0.34 Å", "bonds_broken": "1 In–O"}, "atoms_within_3.5_Å_xyz": "H 0.00 0.00 0.00; Zn -1.89 0.26 -0.47; In 0.45 1.20 1.51; Zn 1.71 -0.52 -0.95; Zn -0.53 -2.05 -0.95; O -1.66 1.54 0.98; O 2.39 0.55 0.65; O 1.22 -2.25 -0.13; O -1.97 -1.65 0.43; O -1.28 -0.71 -2.16; O 1.44 1.05 -2.12; O 0.76 2.89 0.25; O -0.18 -0.12 3.09; Zn -1.49 -1.43 2.36; In -0.38 0.99 -3.15; O -1.70 2.16 -2.00; In 2.56 2.25 -0.76", "H's_wavenumbers_cm⁻¹": [1154, 1021, 644], "highest_filled_Kohn–Sham_level_with_over_8%_on_H,_where_near_or_over_the_valence_edge_eV": {"r²SCAN": -0.27, "HSE06": -1.06, "DD-PBE0": -1.7, "HISS": -1.75, "HSE06, relaxed": -1.18}, "formation_energy_eV": {"r²SCAN": 1.97, "HSE06": 1.87, "DD-PBE0": 1.58, "HISS": 1.59, "HSE06, relaxed": 1.81}, "of_which_the_images'_correction_in_r²SCAN_eV": 0.09, "to_add_for_a_free_energy_eV": {"for its H, against 0.05 bar of H₂": {"100 °C": 0.29, "250 °C": 0.41}}}, {"charge": "−1", "searched_as": "a hydroxyl beside two trapped electrons", "starting_structures": "101, of which 81 gave electrons to the conduction band, 3 trapped their charge elsewhere in the film and 5 went to another place or bonding. The structure given was relaxed from a minimum of another search in this cell", "hydrogen_is": "a hydroxyl", "hydrogen": [{"nearest_O_Å": 0.978, "next_O_Å": 1.97, "between_those_O_Å": 2.83, "nearest_O's_metals": "Zn at 2.12 Å (4 O), In at 2.17 Å (6 O), In at 2.29 Å (6 O)", "Bader_charge_e": 0.6}], "trapped_electrons": {"of_the_highest_filled_level": "In with 4 O has 23% (and gains 0.71 e), Zn with 3 O has 13% (and gains 0.25 e)", "closest_of_those_metals": "In–Zn at 2.81 Å, against 3.66 in the perfect film"}, "from_the_chosen_site_Å": 3.46, "film's_change": {"furthest_move": "O by 1.43 Å", "move_over_0.5_Å": "3 O and 1 Zn", "bonds_broken": "3 In–O and 2 Zn–O", "bonds_made": "2 In–O"}, "atoms_within_3.5_Å_xyz": "H 0.00 0.00 0.00; O -0.85 -0.22 -0.43; O 1.86 0.58 -0.33; O -0.59 1.91 1.34; Zn 1.09 2.17 0.43; In -0.08 -1.57 -1.94; Zn -2.16 1.24 0.39; O 1.65 -2.13 -0.78; In -2.17 -1.75 0.66; O -0.40 -2.29 1.94; Zn 2.94 -0.77 0.45; In 1.84 1.09 -2.35; O -1.02 -3.00 -0.55; O 1.14 2.98 -1.38; O -3.09 -0.11 1.59", "H's_wavenumbers_cm⁻¹": [3494, 968, 754], "trapped_electrons'_Kohn–Sham_level_eV": {"r²SCAN": 0.07, "HSE06": -0.34, "DD-PBE0": -0.93, "HISS": -0.67, "HSE06, relaxed": -0.62}, "formation_energy_eV": {"r²SCAN": 0.54, "HSE06": 0.43, "DD-PBE0": 0.15, "HISS": 0.29, "HSE06, relaxed": 0.37}, "of_which_the_images'_correction_in_r²SCAN_eV": -0.02, "to_add_for_a_free_energy_eV": {"for its H, against 0.05 bar of H₂": {"100 °C": 0.44}}, "relaxed_at_+1,_in_r²SCAN_at_the_lower_cutoff": {"over_the_form_given_at_+1_eV": 0.0, "film's_furthest_atom_from_its_first_place_Å": 0.39}}], "level_(+1/−1)_from_the_conduction_edge_eV": {"r²SCAN": 1.05, "HSE06": 0.91, "DD-PBE0": 0.63, "HISS": 0.67, "HSE06, relaxed": 0.86}, "that_level_with_each_form_at_−1_eV": {"searched as H⁻ on metal": {"r²SCAN": 1.77, "HSE06": 1.63, "DD-PBE0": 1.35, "HISS": 1.32, "HSE06, relaxed": 1.58}, "searched as a hydroxyl beside two trapped electrons": {"r²SCAN": 1.05, "HSE06": 0.91, "DD-PBE0": 0.63, "HISS": 0.67, "HSE06, relaxed": 0.86}}, "stable_charge_at_the_conduction_edge,_before_any_hop": {"r²SCAN": "+1", "HSE06": "+1", "DD-PBE0": "+1", "HISS": "+1", "HSE06, relaxed": "+1"}, "those_methods_agree_on_it": true, "notes": ["At charge 0, in relaxed HSE06, the electrons lie in the conduction band, so there is no value.", "At charge 0, the program warns of gap_may_close in relaxed HSE06.", "At charge 0, relaxing in HSE06 led to another structure, with a move of 1.6 Å, so that has no value.", "In the first form at −1, in r²SCAN, the highest filled level lies over the conduction edge or within 0.3 eV of it, so in a larger cell the band may take its electrons.", "In the second form at −1, in r²SCAN, the highest filled level lies over the conduction edge or within 0.3 eV of it, so in a larger cell the band may take its electrons."], "note_on_the_runs": "A run of rough relaxations has up to four, with the time of all and the steps of the longest.", "run_times": ["rough r²SCAN relaxations of a search, in our DFT code, 56 runs (168 to 169 atoms): 63 to 3,031 s each on 4 vCPUs (AMD EPYC, AMD EPYC 9755, Intel Xeon).", "relaxations with a learned potential, and not DFT, 2 runs (169 atoms): 6 to 8 s each on one shared H100.", "rough r²SCAN relaxations of a search, in our DFT code, 3 runs (168 to 169 atoms): 38 to 94 s each on 8 vCPUs (AMD EPYC).", "r²SCAN relaxation and single point, in our DFT code, 5 runs (168 to 169 atoms): 194 to 325 s each on 8 vCPUs (AMD EPYC, AMD EPYC 9755).", "single points in HSE06, DD-PBE0, HISS, with the search for lower states, in our DFT code, 4 runs (168 to 169 atoms): 40 to 93 s each on one H200.", "HSE06 relaxation and single point, in our DFT code, 4 runs (168 to 169 atoms): 20 to 58 s each on one H200.", "r²SCAN force constants by finite differences, in our DFT code, 3 runs (169 atoms): 262 to 614 s each on 8 vCPUs (AMD EPYC, AMD EPYC 9755).", "the molecule H₂ in each method, in our DFT code (2 atoms): 141 s on 8 vCPUs (AMD EPYC).", "single points in HSE06, DD-PBE0, HISS, with the search for lower states, in our DFT code (169 atoms): 43 s on one H100.", "HSE06 relaxation and single point, in our DFT code (169 atoms): 23 s on one H100.", "single points in r²SCAN, HSE06, DD-PBE0, HISS, with the search for lower states, in our DFT code (168 atoms): 125 s on one H200.", "single points in HSE06, with the search for lower states, in our DFT code (168 atoms): 38 s on one H200."]}